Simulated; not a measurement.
{"formula": "As2O3", "space_group": "P2_1", "property": "relaxed structure and formation energy", "method": {"name": "r²SCAN+rVV10", "program": "dft", "known_error": "On layered crystals in our tests, it missed measured formation enthalpies by 0.08 eV per atom and volumes by 1.9% on average. Its competing phases and elements may have used any of our builds. Put on one zero, their energies agreed within 0.13 meV per atom in nine of ten, but about one magnetic run in fifty ended in another state."}, "notes": ["The hull is built from a list of measured and predicted phases of these elements, in the same method. Most of those were relaxed by a learned potential and then loosely by DFT, which in a few left the potential's cell as it was.", "A label such as As1 counts that element's sites, in the structure's order.", "The formation energy is relative to grey As and O₂ molecules.", "The gap in r²SCAN+rVV10 is typically 20 to 30% too narrow, by our tests."], "caution": "Some of these results are doubtful; see the notes after them.", "structure": {"cell": {"a": 8.213, "b": 4.505, "c": 8.839, "beta": 102.72}, "sites": [["As", "2a", 0.0805, -0.0198, 0.1238], ["As", "2a", 0.1321, 0.4247, 0.5623], ["As", "2a", 0.368, 1.116, 0.9393], ["As", "2a", 0.4197, 0.5, 0.376], ["O", "2a", 0.0462, 0.7974, 0.9373], ["O", "2a", 0.0733, 0.8062, 0.5356], ["O", "2a", 0.2182, 0.3738, 0.3923], ["O", "2a", 0.2785, 0.1236, 0.1088], ["O", "2a", 0.4601, 0.6737, 0.5658], ["O", "2a", 0.4296, 0.4973, 0.9553]], "relaxed_in": "r²SCAN+rVV10", "before_relaxation": {"source": "a calculated one from the Materials Project", "space_group": "P2_1", "cell": {"a": 8.827, "b": 4.612, "c": 8.923, "beta": 105.55}, "sites": [["As", "2a", 0.0964, 0, 0.1152], ["As", "2a", 0.1204, 0.3859, 0.5849], ["As", "2a", 0.3689, 0.9611, 0.935], ["As", "2a", 0.3934, 0.5324, 0.3943], ["O", "2a", 0.0187, 0.8309, 0.9224], ["O", "2a", 0.0664, 0.7651, 0.5464], ["O", "2a", 0.2399, 0.328, 0.4499], ["O", "2a", 0.2725, 0.1387, 0.0701], ["O", "2a", 0.4656, 0.7347, 0.5775], ["O", "2a", 0.4812, 0.2771, 0.9096]]}}, "values": {"formation_energy_eV_per_atom": -1.288, "energy_above_hull_meV_per_atom": 11, "cohesive_energy_eV_per_atom": 4.22, "band_gap_eV": 3.5, "gap_is_direct": false, "least_direct_gap_eV": 3.6, "density_g_per_cm3": 4.12, "volume_Å3_per_atom": 15.95, "magnetic_order": "none", "dimensions_of_bonding": 2, "is_polar": true, "nearest_neighbours_Å": {"As–O": 1.78}, "neighbours": {"As1, As2, As3 and As4": "3 O at 1.78 to 1.81 Å [AsO₃ trigonal pyramid]", "O1, O2, O3, O4, O5 and O6": "2 As at 1.78 to 1.81 Å (123 to 127° apart)"}, "lowest_mixture_of_other_formulas": [{"formula": "As4O7", "space_group": "P2_1/c", "share_of_atoms": 0.943, "formation_energy_eV_per_atom": -1.244, "structure_is_by_analogy": true}, {"formula": "As", "share_of_atoms": 0.057}], "energy_above_that_mixture_meV_per_atom": -115}, "measured": ["Measured on As2O3 (phase not stated): band gap 4.0 eV (approximate value).", "Measured on As2O3 (monoclinic, P21/c): band gap 4.0 eV.", "Measured on As2O3 (phase not stated): band gap 4.0 eV.", "Measured on As2O3 (phase not stated): cohesive energy 4.16 eV per atom (heats of formation).", "Measured on As4O6 (arsenolite, Fd-3m): cohesive energy 4.1007 eV per atom (0 K).", "Measured on As2O3 (phase not stated): density 3.884 g/cm³ (specific gravity).", "Measured on As2O3 (amorphous): density 3.74 g/cm³ (298 K).", "Measured on As2O3 (phase not stated): formation enthalpy -157 kcal/mol (298 K).", "Measured on As2O3 (phase not stated): formation enthalpy -155 kcal/mol (298 K).", "Measured on As2O3 (phase not stated): formation enthalpy -656.8 kJ/mol.", "Measured on As2O3 (P21/c): volume 16.25 Å³/atom (100 K, diffraction).", "Measured on As2O3 (P21/c): volume 16.34 Å³/atom (298 K, diffraction).", "Measured on As2O3 (P21/c): volume 15.74 Å³/atom (diffraction)."], "notes_on_the_results": {"notes": ["DFT reaches this structure both by itself and after a learned potential has taken the relaxation's first steps. No distortion of lower symmetry was looked for, except any that an order of spins or orbitals brings, so the crystal may be unstable against one.", "The crystal's relaxation moved far from the starting structure.", "Through its 3 O, each As shares corners with 3 As (As–O–As 123 to 127°).", "The strongest bonds, judged by their lengths, form layers, and the shortest contact between those is O–O at 2.89 Å.", "The crystal lies 11 meV per atom above another structure of this formula, a measured one (COD 9009693) in space group P2_1/c. That structure has a formation energy of −1.299 eV per atom and 15.3 Å³ per atom, and is listed with 20 atoms in its primitive cell. On its own mesh of k-points, that structure's gap is 4.2 eV in r²SCAN+rVV10.", "No moments survive from a start with parallel spins.", "The band gap is indirect, from Γ to a point near k = (0.33, 0, 0.17). The least direct gap lies at a point near k = (0.2, 0, 0.13). Here k is in the reciprocal axes of the conventional cell."]}, "run_times": {"relaxation_and_ground_state": ["The learned potential PET-MAD, first guess at the structure, which DFT may not use (20 atoms): 13 s on 4 vCPUs (AMD EPYC).", "r²SCAN+rVV10 single point, 2 runs (20 atoms, spin-polarised): 11 s (30 k-points) and 11 s (32 k-points) on 16 vCPUs (AMD EPYC).", "r²SCAN+rVV10 relaxation, 5 runs (20 atoms): from 7 s (32 k-points, 2 steps) to 28 s (30 k-points, 12 steps) on 16 vCPUs (AMD EPYC), summing to 79 s.", "r²SCAN+rVV10 single point with band energies, 3 runs (20 atoms, 32 k-points): from 13 s (bands at 15 k-points) to 25 s (bands at 86 k-points) on 16 vCPUs, summing to 55 s.", "Together these used 42 vCPU-minutes."]}}